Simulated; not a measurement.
{"formula": "Cs2U3O8(TeO3)2", "space_group": "P-1", "property": "refractive index and optical absorption", "method": {"name": "r²SCAN by independent particles, moved to HSE06's gap, without excitons, local fields, phonons or spin–orbit coupling", "program": "dft", "known_error": "In our tests on 54 crystals with direct gaps over 1.2 eV, it missed the refractive index measured below the gap by 3% on average, while Abbe numbers were about a quarter too high, and absorption near the edge was often only half the measured."}, "notes": ["The onsets share the error of HSE06's gap.", "The remaining notes are on the crystal's structure and ground state.", "Where empty 5f levels set the gap, that in r²SCAN can be far narrower than a hybrid functional's, and we haven't tested it against measurement.", "With spin–orbit coupling a gap in r²SCAN is usually too narrow, so it needn't be nearer the real one than the gap without."], "caution": "Some of these results are doubtful; see the notes after them.", "structure": {"cell": {"a": 7.017, "b": 7.662, "c": 8.616, "alpha": 110.48, "beta": 100.01, "gamma": 99.36}, "sites": [["Cs", "2i", 0.2964, 0.63, 0.1797], ["U", "1a", 0, 0, 0], ["U", "2i", 0.3983, 0.8213, 0.7713], ["Te", "2i", 0.1507, 0.3222, 0.4692], ["O", "2i", 0.033, 0.7722, 0.7461], ["O", "2i", 0.0388, 0.1898, 0.9199], ["O", "2i", 0.2013, 0.581, 0.4991], ["O", "2i", 0.3192, 0.9921, 0.0258], ["O", "2i", 0.3582, 0.2573, 0.3701], ["O", "2i", 0.3742, 0.0046, 0.6876], ["O", "2i", 0.3999, 0.6186, 0.8364]], "relaxed_in": "r²SCAN", "starting_structure": "a measured one from the Crystallography Open Database"}, "values": {"refractive_index_at_long_wavelengths": 1.83, "electronic_permittivity": 3.36, "refractive_index_at_589_nm": 1.87, "refractive_index_at_589_nm_by_polarisation": {"at 7° from c": 1.83, "at 48° from b": 1.87, "at 35° from a": 1.92}, "birefringence_at_long_wavelengths": 0.089, "birefringence_at_589_nm": 0.096, "abbe_number": 28, "onset_of_direct_absorption_at_1_per_μm_eV": 4.17, "onset_above_band_gap_eV": 0.22, "onset_of_direct_absorption_at_10_per_μm_eV": 4.66, "direct_absorption_at_589_nm_per_μm": 0, "efficiency_of_an_ideal_solar_cell_0.5_μm_thick_by_direct_absorption_percent": 0.0}, "ground_state": {"method": "r²SCAN", "program": "dft", "energy_above_hull_meV_per_atom": 0, "magnetic_order": "none"}, "notes_on_the_results": {"notes": ["Every transition is moved up by 1.75 eV, which makes the least direct gap 4.04 eV, as in HSE06. The band gap in HSE06 is 3.95 eV, and without phonons nothing is absorbed between the two.", "The transition across r²SCAN's least direct gap, at Γ, is forbidden or nearly so: its Kane energy 2|p|²/m is under 0.01 eV. No transition at that point up to 3.0 eV higher has a mean Kane energy of 1 eV.", "Some polarisation reaches 1 per μm at 4.13 eV, and at 4.91 eV all of them do, a spread of 0.78 eV. The first polarisation lies at 9° from a and the last at 24° from b, 88° apart.", "Up to 11 eV, the mean ε₂, smoothed, has peaks of 2.1 at 5.0 eV, 2.7 at 7.8 eV and 3.2 at 9.1 eV.", "With an empty 5f shell, the real absorption can begin far under HSE06's gap. UO₃'s begins about 1 eV under it (Wei et al., Chem. Sci. 16, 6744, 2025), and uranyl salts absorb from 2.5 eV (Skrodzki et al., Sci. Rep. 8, 11629, 2018), though our HSE06 gives UO₂F₂ a gap of 5.0 eV. If p, d or f levels of uranium and Te form a band edge, spin–orbit coupling mixes them, which can brighten a weak or forbidden transition, though not one that parity forbids, and can shrink the spread between polarisations. r²SCAN misplaces the f levels of uranium, so the transitions from or to them are unreliable.", "Spin–orbit coupling, which is left out, narrows the least direct gap by 0.35 eV, and may move the onsets by as much.", "A uranyl group also absorbs light from about 2.5 eV (Skrodzki et al., 2018, Sci. Rep. 8, 11629), by an excitation within the group, which a band gap leaves out."]}, "run_times": {"this_property": ["HSE06 single point with band energies (21 atoms, 36 k-points, bands at 6 k-points): 3.8 min on 32 vCPUs (AMD EPYC).", "r²SCAN single point with independent-particle optics, 2 runs (21 atoms, 45 k-points): 19 s (1 k-point for the optics, 70 empty bands) and 4.8 min (116 empty bands) on 16 vCPUs (AMD EPYC).", "Together these used 3.4 vCPU-hours."]}}